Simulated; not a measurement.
{"formula": "Si3N4", "space_group": "P6_3/m", "property": "Seebeck coefficient against doping and temperature", "of": {"carriers": "electrons"}, "method": {"name": "Boltzmann equation at a constant relaxation time, on r²SCAN's bands with spin–orbit coupling", "program": "The DFT code and BoltzTraP2 26.3.1", "known_error": "In our only tests with gaps over 1 eV in r²SCAN, on three oxides and TiCoSb, whose gaps reach 2.2 eV, it fell short of all 14 measured coefficients, typically by a third."}, "notes": ["BoltzTraP2 interpolated the bands from 157 k-points that symmetry leaves distinct, and misses further points near the edges by about 2 meV.", "Each mass is that of one parabolic band with as many electrons and the same conductivity or Seebeck coefficient.", "The values without an axis are for grains of all orientations side by side.", "While one sign of carrier conducts, the coefficient depends on how the relaxation time changes with energy, and not on its length. The second set of values has scattering in proportion to the density of states, which in doped crystals missed measurements by more, nearly always falling short, and sometimes had the wrong sign.", "Doping only moves the Fermi level in the static crystal's bands, which is crude at 10²¹ per cm³. Phonon drag and polarons are left out, and whether the crystal can be so doped or so heated isn't calculated.", "The remaining notes are on the crystal's structure and ground state.", "The gap in r²SCAN is typically 20 to 30% too narrow, by our tests."], "values": {"net_doping_per_cm3": [1e+18, 1e+19, 1e+20, 1e+21], "seebeck_coefficient_microvolt_per_K": {"300 K": [-460, -265, -102, -73], "600 K": [-575, -379, -205, -129], "900 K": [-683, -486, -302, -176]}, "seebeck_coefficient_with_scattering_by_density_of_states_microvolt_per_K": {"300 K": [-408, -217, -65, 52], "600 K": [-498, -301, -118, 19], "900 K": [-562, -365, -175, -25]}, "seebeck_coefficient_by_axis_microvolt_per_K": {"a": {"300 K": [-456, -262, -98, -93], "600 K": [-570, -375, -202, -143], "900 K": [-683, -486, -304, -178]}, "c": {"300 K": [-460, -266, -104, -68], "600 K": [-576, -380, -205, -124], "900 K": [-683, -486, -302, -175]}}, "conductivity_over_relaxation_time_1e18_per_ohm_m_s": {"300 K": [0.056, 0.56, 5.4, 39], "600 K": [0.052, 0.51, 4.9, 36], "900 K": [0.043, 0.43, 4.1, 33]}, "conductivity_over_relaxation_time_by_axis_1e18_per_ohm_m_s": {"a": {"300 K": [0.019, 0.19, 1.8, 11], "600 K": [0.017, 0.17, 1.6, 12], "900 K": [0.014, 0.14, 1.3, 11]}, "c": {"300 K": [0.13, 1.3, 13, 93], "600 K": [0.12, 1.2, 12, 83], "900 K": [0.1, 1.0, 9.6, 76]}}, "fermi_level_above_the_conduction_band_bottom_eV": {"300 K": [-0.07, -0.01, 0.09, 0.29], "600 K": [-0.21, -0.08, 0.06, 0.26], "900 K": [-0.38, -0.2, -0.01, 0.21]}, "conductivity_mass_in_electron_masses": {"300 K": [0.5, 0.51, 0.52, 0.73], "600 K": [0.55, 0.55, 0.57, 0.79], "900 K": [0.66, 0.66, 0.69, 0.86]}, "seebeck_mass_in_electron_masses": {"300 K": [0.77, 0.77, 0.8, 2.5], "600 K": [0.94, 0.95, 1.1, 2.5], "900 K": [1.4, 1.5, 1.6, 2.6]}, "highest_power_factor_over_relaxation_time_1e10_W_per_m_K2_s": {"300 K": 21, "600 K": 59, "900 K": 100}, "doping_at_that_power_factor_per_cm3": {"300 K": 1e+21, "600 K": 1e+21, "900 K": 1e+21}, "seebeck_coefficient_at_that_power_factor_microvolt_per_K": {"300 K": -73, "600 K": -129, "900 K": -176}, "with_a_coefficient_of_at_least_100_microvolt_per_K": {"highest_power_factor_over_relaxation_time_1e10_W_per_m_K2_s": {"300 K": 5.7}, "doping_at_that_power_factor_per_cm3": {"300 K": 7e+19}, "seebeck_coefficient_at_that_power_factor_microvolt_per_K": {"300 K": -119}}, "gap_of_these_bands_eV": 4.99}, "structure": {"cell": {"a": 7.606, "c": 2.906}, "sites": [["Si", "6h", 0.1754, 0.406, 0.25], ["N", "2c", "1/3", "2/3", 0.25], ["N", "6h", 0.3303, 0.2991, 0.25]], "relaxed_in": "r²SCAN", "starting_structure": "a measured one from the Crystallography Open Database"}, "ground_state": {"method": "r²SCAN", "program": "dft", "energy_above_hull_meV_per_atom": 0, "magnetic_order": "none"}, "notes_on_the_results": {"notes": ["The bands have a gap of 4.99 eV, against a gap of 4.99 eV without spin–orbit coupling.", "Within 0.3 eV of their bottom, the conduction bands have minima at Γ (one valley), at Γ (one valley, 0.25 eV higher), at a point near k = (0, 0, 0.45) (2 valleys, shared by 2 bands, 0.26 eV higher) and at M (3 valleys, 0.27 eV higher). Here k is in the reciprocal axes of the conventional cell. Valleys with a barrier of under 15 meV between them count as one.", "The highest power factor is sought among the dopings of 10¹⁷ to 10²¹ per cm³ that give the coefficient the carriers' own sign, and leave the Fermi level within 0.5 eV of the gap. At 300, 600 and 900 K it is still rising at one of those limits. At 300 K its coefficient is under 100 μV/K in size, so the carriers' own conduction of heat would leave a poor thermoelectric."]}, "run_times": {"this_property": ["r²SCAN+SOC single point with band energies, 3 runs (14 atoms, 72 k-points): from 19 s (bands at 35 k-points) to 29 s (bands at 63 k-points) on 16 vCPUs (AMD EPYC), summing to 73 s.", "BoltzTraP2, band interpolation and Boltzmann transport (14 atoms, 9 bands, 157 irreducible k-points): 7 s on 4 vCPUs (AMD EPYC).", "BoltzTraP2, band interpolation and search for valleys (14 atoms, 9 bands, 157 irreducible k-points): 5 s on 4 vCPUs (AMD EPYC).", "Together these used 20 vCPU-minutes."]}}